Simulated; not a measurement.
{"formula": "NiSn4", "space_group": "Fddd", "property": "plasma frequency and Fermi velocity", "method": {"name": "r²SCAN", "program": "The DFT code and BoltzTraP2 26.3.1", "known_error": "In our tests on 28 metals, its plasma frequencies missed the measured ones by 13% in the median and were mostly too high, most of all in the magnets Fe and FeSn, at 1.7 and 2.6 times the measured."}, "notes": ["BoltzTraP2 interpolated the bands from 1057 irreducible k-points. The sums over the Fermi surface are at 300 K, without spin–orbit coupling. The plasma frequency is Drude's, unscreened. All electrons are taken to have one mean free path λ, which isn't calculated. Correlations that make electrons heavier are left out.", "The remaining notes are on the crystal's structure and ground state.", "r²SCAN puts grey tin, the reference for Sn, about 0.1 eV per atom too far below white tin, the metal (against the real difference in Mehl et al., arXiv:2010.07168). So a metal's formation energy can be about 0.1 eV too high for each Sn atom, as our fit to measured intermetallics also finds, with a wide scatter. That changes its energy above the hull only where elemental Sn is a competing phase."], "caution": "The crystal's structure or ground state is in some doubt; see the notes after the results.", "structure": {"origin_choice": 2, "cell": {"a": 6.722, "b": 11.115, "c": 12.652}, "sites": [["Ni", "8a", 0.125, 0.125, 0.125], ["Sn", "32h", 0.0885, 0.3449, 0.0116]], "relaxed_in": "r²SCAN", "starting_structure": "a calculated one from the Open Quantum Materials Database"}, "values": {"plasma_frequency_eV": 4.38, "rms_fermi_velocity_1e5_m_per_s": 6.43, "resistivity_times_mean_free_path_1e-16_ohm_m2": 17.9, "lowest_plasma_frequency_eV": 4.16, "highest_plasma_frequency_eV": 4.57, "resistivity_times_mean_free_path_along_best_axis_1e-16_ohm_m2": 17.1, "resistivity_times_mean_free_path_along_worst_axis_1e-16_ohm_m2": 19.3}, "ground_state": {"method": "r²SCAN", "program": "dft", "energy_above_hull_meV_per_atom": 105, "magnetic_order": "none"}, "notes_on_the_results": {"notes": ["The plasma frequency is 4.57 eV along b, 4.40 along a and 4.16 along c, with a root mean square of 4.38. On their own k-mesh, these sums have 0.42 states per eV and atom at the Fermi level.", "The resistivity times λ is 17.1 × 10⁻¹⁶ Ω m² along b, 17.4 along a and 19.3 along c, with a harmonic mean of 17.9.", "The remaining notes are on the crystal's structure and ground state.", "The crystal's relaxation moved far from the starting structure.", "The crystal's relaxation began in space group Fdd2 with 10 atoms in the primitive cell, and ended within 0.03 Å of the higher symmetry of space group Fddd.", "Another structure of this formula, one built by analogy in space group Ccce, lies 22 meV per atom below the crystal."]}, "run_times": {"this_property": ["r²SCAN single point with band energies, 7 runs (10 atoms, 6×6×6 k-mesh): from 18 s (bands at 64 k-points) to 58 s (bands at 320 k-points) on 16 vCPUs, summing to 3.5 min.", "BoltzTraP2, band interpolation and Boltzmann transport, 4 runs (10 atoms, 5 bands): from 7 s (64 irreducible k-points) to 11 s (1,057 irreducible k-points) on 4 vCPUs (Intel Xeon), summing to 35 s.", "Together these used 59 vCPU-minutes."]}}